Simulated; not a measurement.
{"material": "amorphous Ge₄₉Te₅₁", "family": "infrared chalcogenide glasses", "design": {"base": "Te", "second": "Ge", "second_percent": 49, "third": null, "third_percent": 0, "fourth": null, "fourth_percent": 0}, "nominal_atomic_percent": {"Ge": 49.0, "Te": 51.0}, "method": "One cell of this glass, which learned potentials quenched from the melt and DFT then relaxed. One cell's values scatter about the glass's. The melts were cooled under a load, which was chosen to bring six trial glasses near their measured densities. So fast a quench leaves more disorder than a real glass has, and the composition may really crystallise or unmix. VASP then calculated the cells in r²SCAN+rVV10 at one k-point, without spin. A cell counts as relaxed if no force is over 0.15 eV/Å. A learned potential proposes how the ions follow a strain or a field, and directions in which it slides are pinned. That can leave one cell's modulus a fifth too high. The moduli are Voigt's averages, an upper bound. Neighbours are counted within 0.4 Å of the sum of their covalent radii but not across four-membered rings, and their means are over the atoms. The mean bond length averages each kind of bond's median. The formation energy is from the elements' crystals and molecules, whose runs had their own cutoff and k-meshes, with no correction. The electrons' responses are plain r²SCAN's. The spectrum is of independent electrons on a finer mesh, with the empty bands raised by HSE06's shift. Tauc's line is fitted where α is 100,000 to 400,000 per cm. The index is at 1550 nm, from that spectrum alone. The index leaves out the defects' absorption, below the Tauc gap or under 0.25 eV in r²SCAN. A nearly gapless cell's index can be a fifth from the others'.", "check_against_measurements": {"summary": "Against measurements on chalcogenide films and glasses, this method's mean error, and its root-mean-square error in a change, were: density 3% low and 4% (32 cases, and 1 with no value); Young's modulus 14% low and 20% (32 cases); index 7% high and 11% (18 cases); dielectric constant κ 4% high and 24% (8 cases, and 2 with no value); Tauc gap 22% low and 29% (27 cases). Over amorphous materials of all sorts, they were 1% high and 2% for 50 bond lengths, and 1% high and 13% for 53 coordination numbers. Between like materials the Tauc gap did no better than predicting no change. There were too few cases to judge dielectric constant κ. No formation energy or thermal conductivity was compared.", "properties": {"density": {"bar": "met", "least_change_taken_as_resolved": "10%"}, "Young's modulus": {"bar": "missed, with an error in a change of 20%, against a bar of 13% and 44% for predicting no change", "least_change_taken_as_resolved": "22%"}, "refractive index": {"bar": "missed, with an error in a change of 11%, against a bar of 3.5% and 22% for predicting no change", "least_change_taken_as_resolved": "13%"}, "mean bond length": {"bar": "missed, with an error in a change of 2.7% among films, against a bar of 2% and 22% for predicting no change", "least_change_taken_as_resolved": "4%"}, "mean coordination number": {"bar": "missed, with an error in a change of 13% (15% among films), against a bar of 10% and 69% for predicting no change", "least_change_taken_as_resolved": "17%"}}, "failed": {"Tauc gap, between like materials": "an error in a change of 29%, against a bar of 9% and 24% for predicting no change"}}, "atoms_in_the_cell": {"Ge": 49, "Te": 51}, "density_g_per_cm3": 5.452, "youngs_modulus_gpa": 26.89, "mean_coordination": 2.94, "mean_bond_length_angstrom": 2.69, "formation_energy_ev_per_atom": 0.069, "refractive_index": 4.548, "tauc_gap_ev": 0.427, "bulk_modulus_gpa": 21.634, "shear_modulus_gpa": 10.399, "hse06_gap_between_levels_at_gamma_ev": 0.395, "failures": ["It gave no response to a field. Its gap in r²SCAN is under 0.25 eV, which is too narrow for a finite field."], "structure_from_the_learned_potential": {"cubic_cell_side_angstrom": 14.567, "positions_angstrom": {"Ge": [[2.925, 10.584, 12.757], [9.513, 3.485, 6.152], [10.082, 5.876, 10.344], [13.73, 8.923, 3.76], [4.463, 0.924, 1.765], [4.98, 9.116, 9.886], [13.256, 13.188, 10.834], [6.465, 2.277, 11.1], [6.918, 13.266, 4.059], [13.701, 1.661, 8.076], [2.605, 3.997, 6.737], [8.406, 8.953, 4.186], [13.923, 2.535, 5.574], [9.049, 13.429, 10.96], [7.28, 6.267, 1.048], [1.841, 10.627, 9.11], [12.278, 6.24, 7.568], [6.94, 9.749, 11.87], [10.426, 0.249, 4.025], [10.181, 1.208, 10.229], [13.28, 0.617, 1.959], [10.993, 11.532, 5.064], [2.482, 7.707, 3.008], [5.604, 6.306, 6.606], [13.34, 8.561, 10.475], [7.326, 0.54, 7.056], [13.071, 12.486, 8.454], [12.791, 5.073, 11.641], [5.729, 13.309, 13.315], [14.158, 11.079, 2.475], [10.271, 5.686, 3.054], [9.884, 4.457, 13.577], [4.66, 13.358, 3.003], [4.934, 6.825, 2.093], [5.284, 1.859, 13.292], [3.989, 12.499, 6.951], [6.522, 10.202, 1.123], [2.509, 13.097, 9.332], [8.001, 6.12, 13.228], [3.867, 3.319, 1.929], [1.367, 2.807, 8.626], [12.16, 12.649, 14.561], [1.39, 3.421, 2.115], [7.745, 6.069, 9.433], [10.778, 12.394, 7.429], [1.04, 5.603, 3.222], [14.514, 7.344, 0.133], [0.39, 4.242, 12.736], [4.735, 3.71, 9.631]], "Te": [[11.848, 10.438, 1.285], [6.709, 12.437, 6.529], [3.027, 0.716, 14.106], [5.694, 9.021, 3.512], [6.726, 14.452, 9.999], [6.853, 4.121, 7.831], [1.983, 8.772, 10.97], [10.899, 8.048, 9.071], [6.822, 0.773, 0.604], [8.946, 11.737, 3.196], [7.481, 1.218, 4.186], [6.045, 5.925, 11.435], [8.985, 6.006, 5.376], [10.995, 3.943, 8.451], [7.071, 8.208, 8.048], [2.834, 12.392, 4.5], [12.837, 13.245, 4.349], [10.784, 0.142, 0.752], [3.692, 1.482, 8.286], [4.583, 11.776, 10.941], [11.546, 8.971, 5.265], [9.242, 11.37, 9.27], [8.846, 2.229, 12.428], [9.143, 8.277, 12.403], [1.279, 8.576, 5.229], [5.199, 8.794, 13.738], [0.06, 13.369, 0.434], [12.455, 7.336, 13.119], [1.342, 9.373, 1.014], [4.674, 4.836, 3.912], [11.692, 11.663, 12.179], [4.929, 4.282, 14.295], [11.629, 2.805, 4.172], [1.124, 13.038, 11.682], [0.191, 5.102, 5.686], [13.276, 6.527, 2.359], [14.04, 10.098, 8.003], [9.251, 7.985, 1.802], [0.387, 13.92, 7.423], [8.662, 4.004, 1.526], [10.092, 0.294, 6.986], [1.978, 5.961, 13.956], [12.681, 1.132, 11.197], [3.431, 6.036, 8.26], [8.102, 11.955, 13.184], [1.19, 1.497, 3.882], [3.741, 9.805, 7.414], [14.235, 6.108, 9.539], [2.034, 2.847, 11.22], [4.43, 11.9, 0.844], [14.033, 2.987, 0.391]]}}, "structure_relaxed_by_dft": {"cubic_cell_side_angstrom": 14.528, "positions_angstrom": {"Ge": [[3.1, 10.434, 12.831], [9.721, 3.283, 6.11], [10.073, 6.248, 10.668], [13.629, 8.928, 3.742], [4.357, 0.905, 1.804], [4.928, 9.013, 9.826], [13.189, 13.148, 10.743], [6.421, 2.469, 11.151], [6.846, 13.445, 4.111], [13.59, 1.734, 8.041], [2.55, 3.933, 6.374], [8.509, 8.284, 4.505], [13.81, 2.582, 5.485], [8.886, 13.446, 10.91], [7.333, 6.051, 1.257], [1.881, 10.556, 9.125], [12.3, 6.491, 7.461], [6.992, 9.776, 11.832], [10.28, 0.083, 3.475], [9.992, 1.202, 10.167], [13.306, 0.858, 1.836], [10.743, 11.403, 5.061], [2.463, 7.723, 2.964], [5.722, 6.068, 6.639], [13.307, 8.725, 10.42], [7.287, 0.62, 7.122], [12.984, 12.371, 8.39], [12.771, 5.208, 11.441], [5.651, 13.219, 13.379], [14.043, 11.199, 2.593], [10.404, 5.569, 3.015], [9.972, 4.465, 13.248], [4.603, 13.316, 3.076], [4.853, 6.866, 2.249], [5.153, 1.971, 13.302], [3.97, 12.452, 6.998], [6.741, 10.03, 1.385], [2.447, 13.049, 9.487], [7.925, 6.011, 13.315], [3.812, 3.319, 2.035], [1.401, 2.782, 8.483], [12.169, 12.604, 14.495], [1.317, 3.458, 1.964], [7.807, 6.082, 9.489], [10.605, 12.293, 7.461], [0.985, 5.628, 3.111], [0.113, 7.423, 0.037], [0.443, 4.33, 12.538], [4.619, 3.536, 9.465]], "Te": [[11.818, 10.437, 1.317], [6.702, 12.458, 6.526], [2.935, 0.712, 14.107], [5.796, 8.904, 3.767], [6.562, 0.009, 10.042], [7.003, 3.992, 7.982], [2.126, 8.648, 10.99], [10.885, 8.214, 9.082], [6.717, 0.719, 0.582], [8.789, 11.956, 3.11], [7.359, 1.433, 4.308], [6.01, 5.934, 11.418], [8.434, 5.506, 4.879], [11.254, 4.104, 8.202], [7.132, 8.078, 7.891], [2.792, 12.331, 4.562], [12.566, 13.187, 4.388], [10.791, 0.244, 0.673], [3.642, 1.376, 8.041], [4.675, 11.651, 10.839], [11.501, 8.845, 5.348], [9.006, 11.322, 9.328], [8.751, 2.172, 12.524], [9.183, 8.183, 12.517], [1.264, 8.566, 5.193], [5.33, 8.73, 13.782], [0.071, 13.398, 0.49], [12.545, 7.433, 13.006], [1.44, 9.465, 1.051], [4.513, 4.847, 4.091], [11.603, 11.654, 12.127], [5.05, 4.308, 14.481], [11.577, 2.754, 4.021], [1.008, 12.809, 11.761], [0.123, 5.145, 5.583], [13.252, 6.615, 2.178], [14.076, 10.026, 7.902], [9.272, 7.927, 1.875], [0.345, 13.89, 7.449], [9.047, 3.91, 1.313], [10.061, 0.317, 7.205], [2.099, 5.892, 13.896], [12.556, 1.156, 11.055], [3.42, 5.802, 8.141], [8.122, 11.992, 13.192], [1.133, 1.547, 3.794], [3.76, 9.692, 7.396], [14.271, 6.333, 9.383], [1.994, 2.724, 11.097], [4.602, 11.749, 0.995], [13.885, 3.075, 0.204]]}}, "run_times": ["melt and quench on a learned NEP in LAMMPS, and an anneal on PET-MAD-S 1.6, 6 runs (100 atoms): 895 to 1,823 s each on 4 vCPUs (AMD EPYC).", "r²SCAN+rVV10 relaxation in VASP, 5 runs (100 atoms): 539 to 1,268 s each on 16 vCPUs (AMD EPYC, Intel Xeon).", "r²SCAN response to a field in VASP, 2 runs (100 atoms): 1,639 to 1,883 s each on 16 vCPUs (Intel Xeon).", "r²SCAN+rVV10 force constants in VASP, 2 runs (100 atoms): 369 to 578 s each on 16 vCPUs (AMD EPYC, Intel Xeon).", "r²SCAN+rVV10 elastic constants in VASP, 5 runs (100 atoms): 666 to 1,557 s each on 16 vCPUs (AMD EPYC, Intel Xeon).", "HSE06 levels in VASP, 4 runs (100 atoms): 142 to 271 s each on 16 vCPUs (AMD EPYC, Intel Xeon).", "r²SCAN optical spectrum in VASP, 4 runs (100 atoms): 361 to 577 s each on 16 vCPUs (AMD EPYC, Intel Xeon).", "r²SCAN response to a field in VASP, with no result, 2 runs: 49 to 136 s each on 16 vCPUs (AMD EPYC, Intel Xeon)."]}